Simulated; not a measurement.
{"formula": "K2PdAs2", "space_group": "Cmcm", "property": "infrared spectrum", "method": {"name": "r²SCAN+rVV10, from the harmonic vibrations at Γ and the Born charges, with the response to a field in r²SCAN", "program": "dft", "known_error": "In our tests of r²SCAN on 200 measured infrared and Raman lines of 41 crystals, half of the frequencies were within 1.6% and nine in ten within 7%, soft ones worst, but no intensity was compared with a measurement."}, "notes": ["By symmetry, the optical modes are 4Ag + 4B1g + B2g + 3B3g, seen in Raman spectra alone; 4B1u + 5B2u + 4B3u, seen in infrared spectra alone; and 2Au, seen in neither.", "Only a few kinds of bond are examined in naming a mode's motion, so it may also stretch others.", "The lines are at their harmonic, transverse frequencies. Stability away from Γ wasn't calculated. Intensities are areas, averaged over directions and for a mole of the formula as it's written. A relative one has the largest as 100, and is null where symmetry forbids the line. Brackets give the direction of the field that is absorbed. Only the main shares of the kinetic energy are given."], "caution": "Some of these results are doubtful; see the notes after them.", "structure": {"cell": {"a": 6.437, "b": 14.308, "c": 5.954}, "sites": [["K", "4c", 0, 0.2046, 0.25], ["K", "4c", 0, 0.5821, 0.25], ["Pd", "4a", 0, 0, 0], ["As", "8g", 0.1871, 0.8869, 0.25]], "relaxed_in": "r²SCAN+rVV10", "starting_structure": "a calculated one from the Materials Project"}, "values": {"infrared_active_lines": 13, "strongest_line_cm-1": 283, "its_intensity_km_per_mol": 73.5, "total_intensity_km_per_mol": 447, "highest_polar_longitudinal_frequency_cm-1": 291, "lines": [{"frequency_cm-1": 46, "symmetry": "B1g", "relative_intensity": null, "raman_active": true, "kinetic_energy": "As 99%"}, {"frequency_cm-1": 56, "symmetry": "Au", "relative_intensity": null, "raman_active": false, "kinetic_energy": "Pd 74%, As 26%"}, {"frequency_cm-1": 65, "symmetry": "B3u (∥ a)", "relative_intensity": 6, "raman_active": false, "kinetic_energy": "As 63%, Pd 30%"}, {"frequency_cm-1": 82, "symmetry": "B1u (∥ c)", "relative_intensity": 54, "raman_active": false, "kinetic_energy": "K 84%"}, {"frequency_cm-1": 83, "symmetry": "B1g", "relative_intensity": null, "raman_active": true, "kinetic_energy": "K 99%"}, {"frequency_cm-1": 83, "symmetry": "B1u (∥ c)", "relative_intensity": 0, "raman_active": false, "kinetic_energy": "Pd 80%"}, {"frequency_cm-1": 88, "symmetry": "B2u (∥ b)", "relative_intensity": 37, "raman_active": false, "kinetic_energy": "K 86%"}, {"frequency_cm-1": 95, "symmetry": "B3u (∥ a)", "relative_intensity": 89, "raman_active": false, "kinetic_energy": "K 73%, As 19%"}, {"frequency_cm-1": 97, "symmetry": "Ag", "relative_intensity": null, "raman_active": true, "kinetic_energy": "K 97%"}, {"frequency_cm-1": 104, "symmetry": "B3g", "relative_intensity": null, "raman_active": true, "kinetic_energy": "K 97%"}, {"frequency_cm-1": 109, "symmetry": "B3g", "relative_intensity": null, "raman_active": true, "kinetic_energy": "K 75%, As 25%"}, {"frequency_cm-1": 115, "symmetry": "B1u (∥ c)", "relative_intensity": 78, "raman_active": false, "kinetic_energy": "K 83%"}, {"frequency_cm-1": 118, "symmetry": "B3u (∥ a)", "relative_intensity": 64, "raman_active": false, "kinetic_energy": "K 82%"}, {"frequency_cm-1": 124, "symmetry": "B2u (∥ b)", "relative_intensity": 26, "raman_active": false, "kinetic_energy": "Pd 65%, As 27%"}, {"frequency_cm-1": 125, "symmetry": "B1g", "relative_intensity": null, "raman_active": true, "kinetic_energy": "K 90%"}, {"frequency_cm-1": 132, "symmetry": "Ag", "relative_intensity": null, "raman_active": true, "kinetic_energy": "K 71%, As 29%"}, {"frequency_cm-1": 137, "symmetry": "B2g", "relative_intensity": null, "raman_active": true, "kinetic_energy": "As 100%"}, {"frequency_cm-1": 146, "symmetry": "Au", "relative_intensity": null, "raman_active": false, "kinetic_energy": "As 74%, Pd 26%", "motion": "stretches Pd–As"}, {"frequency_cm-1": 148, "symmetry": "B2u (∥ b)", "relative_intensity": 89, "raman_active": false, "kinetic_energy": "K 82%, Pd 16%"}, {"frequency_cm-1": 152, "symmetry": "Ag", "relative_intensity": null, "raman_active": true, "kinetic_energy": "As 69%, K 31%"}, {"frequency_cm-1": 156, "symmetry": "B3u (∥ a)", "relative_intensity": 40, "raman_active": false, "kinetic_energy": "As 61%, Pd 24%", "motion": "stretches Pd–As"}, {"frequency_cm-1": 158, "symmetry": "B3g", "relative_intensity": null, "raman_active": true, "kinetic_energy": "As 71%, K 29%"}, {"frequency_cm-1": 177, "symmetry": "B1g", "relative_intensity": null, "raman_active": true, "kinetic_energy": "As 90%", "motion": "stretches Pd–As"}, {"frequency_cm-1": 208, "symmetry": "B2u (∥ b)", "relative_intensity": 11, "raman_active": false, "kinetic_energy": "As 59%, Pd 40%"}, {"frequency_cm-1": 232, "symmetry": "B1u (∥ c)", "relative_intensity": 13, "raman_active": false, "kinetic_energy": "Pd 69%, As 30%", "motion": "stretches Pd–As"}, {"frequency_cm-1": 283, "symmetry": "B2u (∥ b)", "relative_intensity": 100, "raman_active": false, "kinetic_energy": "As 64%, Pd 36%", "motion": "stretches Pd–As"}, {"frequency_cm-1": 287, "symmetry": "Ag", "relative_intensity": null, "raman_active": true, "kinetic_energy": "As 99%", "motion": "stretches As–As"}]}, "ground_state": {"method": "r²SCAN+rVV10", "program": "dft", "energy_above_hull_meV_per_atom": 0, "magnetic_order": "none"}, "notes_on_the_results": {"notes": ["The second strongest line, at 95 cm⁻¹, is 89% as strong as the strongest, so a small error could make them change places.", "The Born charges, as means over directions and each element's atoms, are 1.24 for K, −0.07 for Pd and −1.20 for As. A line's dipole needn't follow from the mean Born charges, since their principal values run from 0.81 to 1.66 for K, from −0.54 to 0.32 for Pd and from −2.45 to −0.10 for As.", "The remaining notes are on the crystal's structure and ground state.", "At its size, the gap in r²SCAN+rVV10 is typically 20 to 40% too narrow, by our tests, and can be under half the real one."]}, "run_times": {"this_property": ["r²SCAN+rVV10 finite-difference Γ-point phonons with their ground state (10 atoms, 96 k-points): 65 s on 16 vCPUs (AMD EPYC).", "r²SCAN DFPT permittivity and Born charges with their ground state (10 atoms, 96 k-points, 810-point k-mesh for the density and further k-points of its own for the field's response): 2.3 min on 16 vCPUs (AMD EPYC).", "Together these used 55 vCPU-minutes."]}}